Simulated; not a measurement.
{"formula": "AgI", "space_group": "P6_3mc", "property": "relaxed structure and ground state", "method": {"name": "revPBE+D3", "program": "dft", "in_general": "The crystal is relaxed with density functional theory in a plane-wave PAW code, using revPBE+D3, with spin. That is revPBE, a GGA functional, with the D3(BJ) correction for dispersion forces. DFT starts from a learned potential's guess (PET-MAD or PET-OMat) where that lies near the starting structure, and from the starting structure too where the guess goes far. A few collinear magnetic orders are tried wherever a moment survives, and the relaxation keeps the starting symmetry unless such an order lowers it. All this is at 0 K, for perfectly ordered crystals, without zero-point energy, spin–orbit coupling or a Hubbard U.", "caveats": ["Spin–orbit coupling, which is left out, may narrow this gap. In our tests on 207 iodides, pooled over methods from PBE and r²SCAN to hybrids and G₀W₀, it took 0.2 eV off the gap in the median, and up to 0.5."]}, "values": {"volume_Å3_per_atom": 34.0, "density_g_per_cm3": 5.73, "formation_energy_eV_per_atom": -0.071, "band_gap_eV": 1.51, "least_direct_gap_eV": 1.51, "magnetic_order": "none"}, "structure": {"cell": {"a": 4.566, "c": 7.532}, "sites": [["Ag", "2b", "1/3", "2/3", 0], ["I", "2b", "1/3", "2/3", 0.3717]], "relaxed_in": "revPBE+D3", "starting_structure": "a measured one from the Crystallography Open Database", "before_relaxation": {"space_group": "P6_3mc", "cell": {"a": 4.59, "c": 7.52}, "sites": [["Ag", "2b", "1/3", "2/3", 0], ["I", "2b", "1/3", "2/3", 0.37]]}}, "measured": ["Measured at an unlisted temperature: a = 4.590 Å and c = 7.520 Å (Helmholz, The Journal of Chemical Physics, 1935; COD 1011025). Cells that old were often given in kX units, and so may be 0.2% too short. The relaxed volume is 0.9% smaller. In the measured cell, the relaxed fractional coordinates put every atom within 0.01 Å of its measured place."], "notes_on_the_results": {"notes": ["Relaxed AgI: space group P6_3mc, 4 atoms in the primitive cell, 34.00 Å³ per atom, 5.73 g/cm³", "Neighbours: Ag has 4 I (1 at 2.80 and 3 at 2.81 Å) [AgI₄ tetrahedron]. I has 4 Ag (1 at 2.80 and 3 at 2.81 Å).", "Formation energy: −0.071 eV per atom, from fcc Ag (space group Fm-3m) and solid I₂ (space group Cmce).", "Magnetism: no moments survive from a start with parallel spins.", "Band gap (revPBE+D3): 1.51 eV, direct, at Γ. Spin–orbit coupling, which is left out, may narrow this gap. In our tests on 207 iodides, pooled over methods from PBE and r²SCAN to hybrids and G₀W₀, it took 0.2 eV off the gap in the median, and up to 0.5."]}, "run_times": {"this_calculation": ["The learned potential PET-MAD, first guess at the structure, which DFT may not use (4 atoms): 11 s on 4 vCPUs (AMD EPYC).", "revPBE+D3 single point, 2 runs (4 atoms): 2 s (320 k-points) and 8 s (75 k-points, spin-polarised) on 4 vCPUs.", "revPBE+D3 relaxation (4 atoms, 75 k-points, 9 steps): 9 s on 4 vCPUs (AMD EPYC).", "revPBE+D3 single point with band energies, 2 runs (4 atoms, 75 k-points): 2 s (bands at 3 k-points) and 5 s (bands at 60 k-points) on 4 vCPUs (AMD EPYC).", "s-dftd3, D3 dispersion energies at several volumes (4 atoms): 1 s on 4 vCPUs (Intel Xeon).", "Together these used 2.5 vCPU-minutes."]}}